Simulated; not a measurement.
{"material": "amorphous SiO₂/largely crystalline HfO₂ with an oxide layer of Sm, at 10.9×10¹⁴ cations/cm²", "family": "thinner and thicker dipole layers between amorphous silica and largely crystalline hafnia", "design": {"dopant": "Sm", "codopant": null, "share": 50, "cations": 12}, "added_cations_1e14_per_cm2": {"Sm": 10.88}, "method": "Learned potentials made this structure. NEP89 quenched the two films, and PET-MAD relaxed them, and then, with every mass set to 25 u, melted the middle of the stack at 5000 K, held it at 3200 K for 4.5 ps, cooled it to 1400 K in 9 ps and then to 100 K, and relaxed it. r²SCAN in our DFT code at 500 eV (PAW, Γ point, dipole correction) then relaxed it for up to 12 steps, towards 0.12 eV/Å. Atoms tagged 0 stayed where the potentials put them, and those tagged 2 moved as one body. The undoped stacks' and crystalline oxides' values were calculated beforehand in our DFT code, with the same PAW files. A threshold shift is the vacuum step of a blank, which is the same stack with a layer of HfO₂, less this stack's. The learned potential is poor for open 4f shells, so it melted Y in place of Sm, and only the DFT relaxation tells the two apart. There Sm is trivalent, with its 4f electrons held in the core, so their levels are left out of the gap. The blank's layer has as many cations as this one. What HSE06 adds to the blank is taken from a blank with eight. No cell was tested for whether bonds still join the silica to the hafnia.", "check_against_measurements": "At this dose the method failed its check. With La, Al and Y, mean shifts from the blank were 0.37 V off, where predicting no shift gives 0.29, though the three came out in the measured order. From the stack with no layer, which wasn't the check's zero, they were 0.20 V off. The measured values were interpolated or scaled from other doses, and the other elements and quantities are unchecked at this one. No measured shift was compared for Sm.", "limits": "There is no silicon channel, gate metal or fixed charge, and the layer was put at the interface by hand. The potentials have no explicit long-range electrostatics. PET-MAD's energies favour large dipoles more than r²SCAN's do, so it probably exaggerates differences between layers. The slab's free faces can set its gap. The melt's height is fixed by an assumed volume for each oxide, which the added thickness mostly repeats.", "note": "This is one small glass. Its step scatters from glass to glass by 0.6 to 1.2 V, depending on the layer, so only the mean of many is a prediction. A state's shares are as our DFT code divides it among the atoms, and another division would give other shares.", "caution": "Some of these results are doubtful; see the notes after them.", "zero_of_the_shifts": "The blank only adds HfO₂ to HfO₂, which should shift nothing, yet its vacuum step lies 0.41 ± 0.05 V from that of the stack with no layer, for an unknown cause. So the zero of these shifts is unsure by about that much, and those from the blank were mostly more negative than the measured ones.", "threshold_shift_of_all_cells_V": {"mean": -0.687, "standard_error": 0.083, "cells": 125, "mean_from_the_stack_with_no_layer": -0.275}, "r2SCAN": {"vacuum_step_hafnia_less_silica_eV": -1.824, "slab_gap_eV": 3.838, "highest_filled_state_shares": {"Si": 0.01, "O": 0.96, "Hf": 0.01, "Sm": 0.02}, "lowest_empty_state_shares": {"Si": 0.0, "O": 0.39, "Hf": 0.61, "Sm": 0.0}, "threshold_shift_V": 0.166, "largest_force_left_eV_per_angstrom": 0.088, "dopants": {"Sm": {"effective_coordination_number": 5.54, "oxygen_bond_angstrom": 2.335, "share_of_its_oxygens_on_Si": 0.37, "share_of_its_oxygens_on_Hf": 0.5}}, "Si_O_Si_bridges": 42, "oxygens_on_one_Si": 12, "O_O_bonds": 0}, "structure_from_the_learned_potentials": {"cell_angstrom": [10.5, 10.5, 31.0], "elements": "Si O Si Si Si O O O O Si O O Si O O O O O Si O O Si O O Si Si O Si O Si O O O O Si O O Si O Si O O O Si Si O Si Si Si O Si O O O Si O O O O O O O O Si O O O O O Si O O Hf O Hf O O O O O O Hf O O O Hf Hf O Hf O O Hf Hf Hf O O Hf O Hf O O Hf Hf Hf O Hf O O O Hf O O Hf Hf Hf O O O O O O Hf O O Hf O O O O O O O O O O Hf O O Hf Hf O O O O Sm O Sm Sm O O O Sm Sm O Sm O Sm O Sm O O Sm Sm O O O O Sm O O O O O Sm", "tags": "000010011100010000011100110110011101101110000110110000111001101111001000221212122212212122222111211121122122221122122121122111222221111112111111111111111111111111111111111111", "positions_angstrom": [[8.664, 9.329, 6.488], [10.185, 8.838, 6.428], [7.684, 6.596, 6.342], [7.259, 2.282, 8.768], [6.914, 8.195, 14.152], [2.057, 10.131, 6.41], [5.978, 1.662, 7.974], [2.279, 5.659, 11.57], [3.983, 7.212, 12.544], [2.803, 2.337, 9.369], [9.453, 3.037, 5.495], [3.985, 9.291, 7.885], [4.941, 5.082, 6.515], [10.002, 10.194, 10.307], [10.035, 4.465, 7.744], [1.264, 8.725, 8.473], [8.048, 9.364, 8.009], [1.68, 3.224, 8.541], [7.469, 8.053, 8.808], [5.912, 9.068, 13.035], [3.561, 7.389, 9.848], [2.018, 8.146, 16.428], [6.226, 5.941, 5.998], [8.746, 0.332, 5.878], [5.205, 4.396, 9.469], [3.73, 6.45, 11.184], [8.416, 2.32, 7.652], [8.712, 0.513, 11.032], [4.123, 3.217, 9.545], [5.539, 1.998, 6.428], [4.389, 0.881, 6.158], [10.41, 6.071, 12.694], [3.708, 2.649, 13.045], [7.984, 1.541, 9.984], [3.386, 0.126, 7.199], [2.259, 1.855, 17.849], [0.322, 5.094, 10.118], [2.026, 5.938, 6.362], [7.438, 9.953, 11.191], [5.904, 9.967, 11.656], [6.681, 3.71, 9.378], [6.88, 1.986, 5.505], [7.811, 8.13, 5.74], [4.512, 8.522, 9.186], [0.859, 4.606, 8.658], [9.056, 1.219, 12.412], [3.516, 1.289, 12.158], [1.22, 8.806, 6.852], [0.707, 6.175, 11.281], [4.883, 5.349, 10.76], [9.922, 4.499, 6.115], [8.8, 5.603, 5.72], [1.813, 5.718, 7.963], [5.887, 7.891, 8.667], [9.097, 6.023, 13.822], [2.593, 1.706, 10.865], [7.918, 9.247, 14.792], [4.932, 5.23, 8.118], [3.539, 5.602, 5.896], [0.688, 7.709, 10.772], [5.148, 0.881, 12.03], [0.9, 5.006, 5.599], [4.946, 9.452, 10.452], [10.385, 8.691, 9.743], [8.837, 7.987, 9.823], [7.811, 7.003, 13.433], [4.967, 3.49, 6.204], [1.839, 7.519, 6.109], [3.076, 7.095, 15.775], [8.409, 1.913, 6.081], [7.998, 6.759, 7.956], [3.024, 1.074, 8.442], [6.319, 5.247, 23.979], [7.43, 3.497, 23.689], [4.624, 10.394, 21.374], [10.152, 10.494, 23.491], [5.157, 4.881, 17.398], [7.761, 1.748, 25.503], [6.081, 1.741, 21.878], [4.952, 1.744, 25.455], [10.151, 3.49, 23.487], [3.654, 10.494, 25.078], [10.318, 0.655, 15.991], [2.182, 10.493, 23.686], [7.432, 10.499, 23.69], [2.161, 5.242, 19.92], [1.067, 1.744, 23.968], [6.085, 5.309, 21.828], [1.069, 8.744, 23.971], [2.51, 8.745, 25.501], [2.51, 1.747, 25.494], [8.906, 3.494, 25.076], [1.069, 5.243, 23.969], [10.175, 3.488, 21.436], [6.396, 3.517, 19.92], [8.893, 1.958, 21.378], [6.32, 8.748, 23.977], [5.752, 8.879, 17.878], [10.001, 6.84, 21.347], [8.884, 4.998, 21.243], [4.903, 10.497, 23.495], [4.642, 7.053, 21.295], [3.569, 3.603, 17.454], [8.906, 10.496, 25.078], [7.763, 5.245, 25.505], [2.209, 1.758, 20.01], [10.204, 1.745, 25.448], [4.953, 5.246, 25.454], [2.181, 6.994, 23.687], [6.316, 1.747, 23.978], [5.893, 0.158, 19.722], [0.728, 3.368, 19.736], [3.655, 6.993, 25.079], [3.652, 3.494, 25.078], [10.034, 0.124, 21.332], [10.149, 6.993, 23.487], [4.953, 8.744, 25.451], [3.286, 0.047, 19.715], [2.51, 5.244, 25.5], [3.469, 3.484, 19.636], [3.589, 5.225, 21.466], [8.909, 6.994, 25.079], [7.763, 8.75, 25.505], [0.917, 1.726, 21.83], [4.803, 3.524, 21.344], [3.325, 6.872, 19.527], [4.902, 6.994, 23.494], [10.204, 5.242, 25.444], [4.902, 3.494, 23.496], [2.182, 3.496, 23.683], [10.205, 8.739, 25.447], [8.204, 1.936, 18.461], [0.414, 8.741, 21.625], [3.408, 8.69, 21.436], [3.612, 1.793, 21.517], [7.197, 8.795, 19.338], [0.897, 5.206, 21.822], [7.431, 6.998, 23.694], [7.3, 1.564, 20.197], [7.3, 5.484, 20.062], [8.31, 10.19, 20.474], [8.322, 7.343, 20.453], [1.993, 4.922, 17.874], [5.133, 2.182, 17.226], [2.274, 4.121, 13.731], [4.044, 0.21, 15.492], [5.095, 2.03, 14.887], [3.85, 8.633, 14.13], [7.118, 2.511, 15.265], [3.322, 3.394, 15.478], [8.527, 8.82, 17.961], [1.848, 0.843, 14.993], [9.554, 8.991, 16.101], [0.68, 7.685, 17.187], [9.147, 2.463, 14.285], [0.607, 0.333, 19.64], [4.79, 7.041, 17.324], [1.609, 9.113, 15.179], [1.96, 8.674, 19.657], [9.65, 3.564, 16.615], [9.662, 6.558, 15.276], [10.204, 5.586, 17.288], [4.444, 0.105, 17.748], [0.622, 6.656, 19.716], [2.835, 0.106, 13.025], [8.723, 4.483, 13.805], [5.941, 6.95, 19.637], [7.154, 3.468, 17.243], [2.912, 8.9, 17.585], [0.917, 2.636, 14.053], [5.952, 8.754, 21.775], [5.702, 7.695, 15.132], [8.19, 5.26, 18.291], [10.328, 1.893, 17.767]]}, "structure_after_r2SCAN": {"cell_angstrom": [10.5, 10.5, 31.0], "elements": "Si O Si Si Si O O O O Si O O Si O O O O O Si O O Si O O Si Si O Si O Si O O O O Si O O Si O Si O O O Si Si O Si Si Si O Si O O O Si O O O O O O O O Si O O O O O Si O O Hf O Hf O O O O O O Hf O O O Hf Hf O Hf O O Hf Hf Hf O O Hf O Hf O O Hf Hf Hf O Hf O O O Hf O O Hf Hf Hf O O O O O O Hf O O Hf O O O O O O O O O O Hf O O Hf Hf O O O O Sm O Sm Sm O O O Sm Sm O Sm O Sm O Sm O O Sm Sm O O O O Sm O O O O O Sm", "tags": "000010011100010000011100110110011101101110000110110000111001101111001000221212122212212122222111211121122122221122122121122111222221111112111111111111111111111111111111111111", "positions_angstrom": [[8.664, 9.329, 6.488], [10.185, 8.838, 6.428], [7.684, 6.596, 6.342], [7.259, 2.282, 8.768], [7.004, 8.267, 14.023], [2.057, 10.131, 6.41], [5.978, 1.662, 7.974], [2.324, 5.632, 11.421], [4.062, 7.067, 12.483], [2.816, 2.36, 9.33], [9.453, 3.037, 5.495], [3.985, 9.291, 7.885], [4.941, 5.082, 6.515], [10.041, 10.186, 10.168], [10.035, 4.465, 7.744], [1.264, 8.725, 8.473], [8.048, 9.364, 8.009], [1.68, 3.224, 8.541], [7.469, 8.053, 8.808], [6.02, 9.12, 12.89], [3.57, 7.371, 9.801], [2.209, 8.095, 16.209], [6.226, 5.941, 5.998], [8.746, 0.332, 5.878], [5.24, 4.373, 9.435], [3.779, 6.396, 11.091], [8.416, 2.32, 7.652], [8.762, 0.463, 10.904], [4.166, 3.19, 9.491], [5.539, 1.998, 6.428], [4.389, 0.881, 6.158], [10.541, 6.1, 12.663], [3.941, 2.892, 12.775], [8.012, 1.577, 9.978], [3.386, 0.126, 7.199], [2.525, 1.715, 17.596], [0.292, 5.102, 10.097], [2.026, 5.938, 6.362], [7.455, 9.918, 10.964], [5.959, 10.022, 11.528], [6.72, 3.719, 9.354], [6.88, 1.986, 5.505], [7.811, 8.13, 5.74], [4.512, 8.522, 9.186], [0.859, 4.606, 8.658], [9.143, 1.091, 12.303], [3.636, 1.483, 12.034], [1.22, 8.806, 6.852], [0.757, 6.182, 11.217], [4.948, 5.324, 10.715], [9.922, 4.499, 6.115], [8.8, 5.603, 5.72], [1.813, 5.718, 7.963], [5.887, 7.891, 8.667], [9.221, 6.129, 13.751], [2.587, 1.764, 10.82], [7.896, 9.363, 14.746], [4.932, 5.23, 8.118], [3.539, 5.602, 5.896], [0.736, 7.723, 10.748], [5.274, 0.974, 11.9], [0.9, 5.006, 5.599], [4.889, 9.475, 10.445], [10.421, 8.665, 9.686], [8.884, 7.957, 9.789], [7.993, 7.158, 13.306], [4.967, 3.49, 6.204], [1.839, 7.519, 6.109], [3.04, 6.924, 15.44], [8.409, 1.913, 6.081], [7.998, 6.759, 7.956], [3.024, 1.074, 8.442], [6.581, 5.128, 23.772], [7.693, 3.379, 23.482], [4.87, 10.252, 21.173], [10.414, 10.376, 23.284], [5.367, 4.773, 17.127], [8.024, 1.63, 25.296], [6.344, 1.643, 21.684], [5.215, 1.626, 25.248], [10.413, 3.372, 23.28], [3.917, 10.376, 24.871], [10.474, 0.791, 15.721], [2.445, 10.375, 23.479], [7.695, 10.381, 23.482], [2.426, 5.106, 19.706], [1.33, 1.626, 23.761], [6.327, 5.182, 21.656], [1.331, 8.626, 23.764], [2.773, 8.627, 25.294], [2.772, 1.628, 25.287], [9.169, 3.376, 24.869], [1.331, 5.125, 23.762], [10.466, 3.379, 21.24], [6.636, 3.418, 19.729], [9.182, 1.866, 21.128], [6.582, 8.63, 23.77], [6.15, 8.729, 17.679], [10.252, 6.709, 21.154], [9.158, 4.861, 21.025], [5.165, 10.379, 23.288], [4.863, 6.937, 21.103], [3.849, 3.466, 17.261], [9.168, 10.378, 24.871], [8.026, 5.127, 25.298], [2.489, 1.622, 19.804], [10.467, 1.627, 25.24], [5.216, 5.127, 25.247], [2.444, 6.876, 23.48], [6.579, 1.629, 23.771], [6.171, 0.015, 19.562], [1.012, 3.266, 19.535], [3.918, 6.875, 24.872], [3.915, 3.376, 24.871], [10.297, 0.014, 21.131], [10.412, 6.875, 23.28], [5.215, 8.626, 25.244], [3.549, -0.072, 19.49], [2.772, 5.126, 25.293], [3.731, 3.342, 19.433], [3.843, 5.085, 21.263], [9.171, 6.876, 24.872], [8.025, 8.632, 25.298], [1.198, 1.615, 21.626], [5.063, 3.398, 21.142], [3.547, 6.747, 19.352], [5.164, 6.876, 23.287], [10.467, 5.124, 25.237], [5.164, 3.376, 23.289], [2.444, 3.378, 23.476], [10.467, 8.621, 25.24], [8.369, 1.802, 18.257], [0.65, 8.611, 21.396], [3.66, 8.582, 21.243], [3.872, 1.66, 21.315], [7.478, 8.666, 19.212], [1.173, 5.094, 21.626], [7.693, 6.88, 23.488], [7.553, 1.45, 20.018], [7.529, 5.386, 19.926], [8.56, 10.088, 20.336], [8.546, 7.224, 20.355], [2.29, 4.829, 17.67], [5.404, 2.123, 17.018], [2.576, 4.452, 13.696], [4.367, 0.117, 15.282], [5.393, 1.931, 14.526], [3.886, 8.72, 13.926], [7.389, 2.422, 15.052], [3.528, 3.196, 15.314], [8.895, 8.724, 17.909], [2.125, 1.105, 15.001], [9.728, 9.075, 15.899], [0.959, 7.793, 17.163], [9.406, 2.505, 14.079], [0.855, 0.238, 19.448], [4.991, 6.956, 17.07], [1.776, 9.188, 15.087], [2.119, 8.56, 19.346], [9.83, 3.613, 16.48], [9.838, 6.72, 15.161], [10.396, 5.667, 17.213], [4.82, -0.0, 17.514], [0.801, 6.449, 19.483], [3.003, 0.332, 12.967], [8.758, 4.624, 13.81], [6.158, 6.833, 19.484], [7.372, 3.456, 17.025], [3.304, 8.714, 17.27], [1.176, 2.9, 13.917], [6.212, 8.634, 21.58], [5.794, 7.652, 14.924], [8.345, 5.297, 18.134], [10.522, 1.906, 17.639]]}, "notes_on_the_results": {"known_limit": "Where our DFT code holds a lanthanide's 4f shell in the core, it uses pslibrary's PAW files with an added f projector. That projector was set by agreement with VASP, so a repeat in VASP isn't wholly independent. "}, "run_times": ["melt and quench of 2 cells with the learned potential PET-MAD, 64 runs (174 atoms): 2,109 to 6,602 s each on 4 vCPUs (AMD EPYC, Intel Xeon).", "r²SCAN relaxation in our DFT code, 126 runs (174 atoms): 210 to 1,578 s each on 16 vCPUs (AMD EPYC, Intel Xeon).", "HSE06 single point in our DFT code, 4 runs (174 atoms): 785 to 1,140 s each on 16 vCPUs (AMD EPYC, Intel Xeon)."]}